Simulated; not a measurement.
{"formula": "BaMnF4", "space_group": "I4_1/amd", "property": "altermagnetism and spin splitting", "method": {"name": "r²SCAN+U (U = 1.7 eV on Mn)", "program": "dft", "known_error": "Its classing of a given order agreed with a second analysis for all 137 antiferromagnets in our tests, so it is as sure as the calculated order and structure."}, "notes": ["These values belong to the calculated collinear order, which may well not be the real one, and another order would have others.", "The remaining notes are on the crystal's structure and ground state.", "In our tests on five chlorides and bromides, the gap in r²SCAN with a U was up to 1.5 eV too narrow. We have tested no fluoride, whose gap may be several eV too narrow.", "r²SCAN+U can choose the wrong magnetic order, or give one to a crystal that really has none."], "caution": "The crystal's structure or ground state is in some doubt; see the notes after the results.", "structure": {"origin_choice": 2, "cell": {"a": 8.02, "c": 7.469}, "sites": [["Ba", "4a", 0, 0.75, 0.125], ["Mn", "4b", 0, 0.25, 0.375], ["F", "16h", 0, 0.0729, 0.1877]], "relaxed_in": "r²SCAN+U (U = 1.7 eV on Mn)", "starting_structure": "a calculated one from the Alexandria database"}, "values": {"is_altermagnet": false, "largest_spin_moment_within_a_sphere_μB": 4.07}, "measured": ["Measured on BaMnF4 (Cmc21): ordered moment 4.8 μB (for Mn, neutron diffraction).", "Measured on BaMnF4 (phase not stated): ordered moment 4.8 μB (for Mn, 4.7 K)."], "ground_state": {"method": "r²SCAN+U", "program": "dft", "energy_above_hull_meV_per_atom": 103, "magnetic_order": "antiferromagnetic", "kind_of_order_is_decided_in_this_method": false}, "notes_on_the_results": {"notes": ["In the calculated order, spins are opposed in all of the Mn–Mn pairs at 4.42 Å. The real crystal's pattern can be another.", "It isn't an altermagnet, since an inversion takes one spin's atoms to the other's, which makes the two spins' bands the same at every k-point. None of the orders that were searched is one.", "The remaining notes are on the crystal's structure and ground state.", "The crystal lies 103 meV per atom above another structure of this formula, a measured one (COD 2104461) in space group Cmc2_1.", "The magnetic order is undecided, since the lowest states are too close to rank with confidence.", "The gap depends on the order: in r²SCAN+U and on the same k-points, another state, with a net moment of 5.0 μB per formula unit, has a gap that is 0.26 eV narrower."]}}